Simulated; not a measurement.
{"formula": "FeCoB2", "space_group": "Amm2", "property": "surface energy and work function", "of": {"face": "(1 0 0)", "terminations": ["CoB, with FeB at 1.48 Å beneath it as cut", "FeB, with CoB at 1.48 Å beneath it as cut"]}, "method": {"name": "r²SCAN on a slab", "program": "dft", "known_error": "In our r²SCAN tests on four faces of Fe and Ni, work functions were 0.25 to 1.0 eV too low, and Fe's mean surface energy matched measurement; other magnets' are untested."}, "notes": ["The slab was started in the crystal's magnetic order, and no other was tried at the face.", "The surface stress is rough: in our test on one face of a metal, it went from 0.8 to 1.9 N/m with the mesh and the thickness.", "The moments are sizes, for each element's outermost atoms, however deep those lie. Each is within a sphere whose radius is about 0.4 of its atom's shortest bond, so a change in that bond at the face changes the value by that alone.", "The cut breaks 28.5 Fe–Co (2.54 to 2.61 Å), 19.0 Co–B (2.12 Å), 19.0 Fe–B (2.13 Å) and 9.5 B–B (1.82 Å) bonds per nm², for the two new faces together.", "The slab's two sides differ, so its energy and stress are their means, and any pair of numbers is in the order of the terminations.", "The slab is bare and stoichiometric. A learned potential (PET-OMat) chose its cut and starting positions, from which r²SCAN relaxed it, with its middle held. A reconstruction may have been missed, and no other thickness was tried.", "The remaining notes are on the crystal's structure and ground state.", "r²SCAN puts the magnetic metals Cr, Fe and Co too low in energy beside many of their compounds, so one that has been made can seem unstable, most of all where that element is among its competing phases.", "r²SCAN can give a metal moments that are too large, or that the real one lacks, and can choose the wrong order."], "values": {"mean_surface_energy_J_per_m2": 3.11, "work_function_eV": [5.0, 4.75], "mean_tensile_surface_stress_averaged_over_directions_N_per_m": 2.6, "outer_atoms_move_out_from_slab_middle_A": [{"Co": -0.09, "B": -0.07}, {"Fe": -0.01, "B": -0.07}], "moment_within_spheres_of_topmost_atoms_μB": [{"Fe": 1.47}, {"Fe": 2.23}], "their_moment_within_spheres_in_the_crystal_μB": [{"Fe": 1.6}, {"Fe": 1.6}]}, "structure": {"cell": {"a": 2.961, "b": 2.874, "c": 7.32}, "sites": [["Fe", "2a", 0, 0, 0], ["Co", "2b", 0.5, 0, 0.2814], ["B", "2a", 0, 0, 0.7149], ["B", "2b", 0.5, 0, 0.5713]], "relaxed_in": "r²SCAN", "starting_structure": "a calculated one from the Open Quantum Materials Database", "slab": {"atoms": 32, "thickness_A": 11.8, "surface_cell": {"a": 2.87, "b": 7.32, "gamma": 90.0}}}, "ground_state": {"method": "r²SCAN", "program": "dft", "energy_above_hull_meV_per_atom": 36, "magnetic_order": "antiferromagnetic"}, "run_times": {"this_property": ["The learned potential PET-OMat, first guess at the structure, which DFT may not use (8 atoms): 5 s on 4 vCPUs (AMD EPYC).", "The learned potential PET-OMat, screening and relaxations of candidate slabs, 3 runs (at most 96 atoms): from 34 s (1 face) to 2.3 min (12 faces) on 16 vCPUs (Intel Xeon), summing to 3.6 min.", "r²SCAN relaxation in a fixed cell, 3 runs (spin-polarised, cell with vacuum): from 30 s (32 atoms, 65 k-points, 5 steps) to 2.7 min (48 atoms, 45 k-points, 7 steps) on 16 vCPUs, summing to 3.7 min.", "r²SCAN single point, 6 runs (spin-polarised): from 11 s (8 atoms, 3,344 k-points) to 6.9 min (48 atoms, 98 k-points, cell with vacuum) on 16 vCPUs, summing to 8.8 min.", "Together these used 4.3 vCPU-hours.", "These runs were for 3 cuts of its faces together."]}}